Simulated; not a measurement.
{"formula": "BaSn2Sb2", "space_group": "R-3m", "property": "relaxed structure and formation energy", "method": {"name": "r²SCAN+rVV10", "program": "dft", "known_error": "On compounds with a large volume per atom in our tests, it missed measured formation enthalpies by 0.06 eV per atom and volumes by 1.7% on average. Its competing phases and elements may have used one too. Put on one zero, their energies agreed within 0.13 meV per atom in nine of ten, but about one magnetic run in fifty ended in another state."}, "notes": ["A learned potential took the relaxation's first steps, and DFT finished it. No distortion of lower symmetry was looked for, except any that an order of spins or orbitals brings, so the crystal may be unstable against one.", "The values with spin–orbit coupling rest on a further run, with no atom moved. All the others leave it out.", "The hull is built from a list of measured and predicted phases of these elements, in the same method. Most of those were relaxed by a learned potential and then loosely by DFT, which in a few left the potential's cell as it was.", "The formation energy is relative to bcc Ba, grey Sn and rhombohedral Sb.", "Our list of phases has no other structure of this formula, so none was compared."], "caution": "Some of these results are doubtful; see the notes after them.", "values": {"formation_energy_eV_per_atom": -0.543, "energy_above_hull_meV_per_atom": 2, "cohesive_energy_eV_per_atom": 3.49, "band_gap_eV": 0.0, "states_at_fermi_level_per_eV_per_atom": 0.008, "unenhanced_sommerfeld_coefficient_mJ_per_K2_per_mol_of_atoms": 0.019, "density_g_per_cm3": 6.05, "volume_Å3_per_atom": 33.95, "magnetic_order": "none", "formation_energy_with_spin_orbit_eV_per_atom": -0.541, "band_gap_with_spin_orbit_eV": 0.0, "states_at_fermi_level_with_spin_orbit_per_eV_per_atom": 0.008, "dimensions_of_bonding": 3, "is_polar": false, "nearest_neighbours_Å": {"Sn–Sb": 2.98, "Ba–Sb": 3.47}, "neighbours": {"Ba": "6 Sb at 3.47 Å [octahedron, angles 82 to 98°]", "Sn": "3 Sb at 2.98 Å and 3 Sn at 3.38 Å", "Sb": "3 Sn at 2.98 Å and 3 Ba at 3.47 Å"}, "lowest_mixture_of_other_formulas": [{"formula": "Ba2Sn3Sb6", "space_group": "Pnma", "share_of_atoms": 0.367, "formation_energy_eV_per_atom": -0.525, "structure_is_from": "the Materials Project"}, {"formula": "Ba2Sb3", "space_group": "P2_1/c", "share_of_atoms": 0.333, "formation_energy_eV_per_atom": -1.057, "structure_is_from": "the Materials Project"}, {"formula": "Sn", "share_of_atoms": 0.3}], "energy_above_that_mixture_meV_per_atom": 2}, "structure": {"cell": {"a": 4.543, "c": 28.49}, "sites": [["Ba", "3a", 0, 0, 0], ["Sn", "6c", 0, 0, 0.204], ["Sb", "6c", 0, 0, 0.4131]], "relaxed_in": "r²SCAN+rVV10", "before_relaxation": {"source": "a calculated one from the Alexandria database", "space_group": "R-3m", "cell": {"a": 4.605, "c": 28.817}, "sites": [["Ba", "3a", 0, 0, 0], ["Sn", "6c", 0, 0, 0.2045], ["Sb", "6c", 0, 0, 0.4127]]}}, "notes_on_the_results": {"notes": ["The states at the Fermi level are averaged over about 0.1 eV. The mesh of k-points doesn't resolve so few, so they and the Sommerfeld coefficient are only rough.", "The relaxed crystal is itself among the listed phases, one from Alexandria.", "No moments survive from a start with parallel spins.", "Any gap is under 0.05 eV, as the valence and conduction bands touch or nearly do. They are at most 0.01 eV apart.", "With spin–orbit coupling any gap is at most 0.05 eV.", "Its bands, in r²SCAN+rVV10, touch or overlap only slightly, and that functional can close a real gap."]}, "run_times": {"relaxation_and_ground_state": ["The learned potential PET-MAD, first guess at the structure, which DFT may not use (5 atoms): 15 s on 4 vCPUs (AMD EPYC).", "r²SCAN+rVV10 single point, 3 runs (5 atoms): from 7 s (242 k-points, light settings) to 10 s (50 k-points, spin-polarised) on 4 vCPUs (AMD EPYC), summing to 26 s.", "r²SCAN+rVV10 relaxation (5 atoms, 256 k-points, 7 steps): 24 s on 4 vCPUs (AMD EPYC).", "r²SCAN+rVV10 relaxation (5 atoms, 578 k-points, 5 steps): 12 s on 16 vCPUs (AMD EPYC).", "r²SCAN+rVV10 single point with band energies, 2 runs (5 atoms, 338 k-points): 10 s (bands at 156 k-points) and 17 s (bands at 582 k-points) on 16 vCPUs (AMD EPYC).", "r²SCAN+rVV10 single point with band energies (5 atoms, 338 k-points, bands at 18 k-points): 10 s on 4 vCPUs (AMD EPYC).", "r²SCAN+rVV10 single point with density of states (5 atoms, 121 k-points, 968-point k-mesh for the density of states): 10 s on 4 vCPUs (AMD EPYC).", "r²SCAN+rVV10+SOC single point with density of states (5 atoms, 121 k-points, 968-point k-mesh for the density of states): 37 s on 16 vCPUs (AMD EPYC).", "r²SCAN+rVV10+SOC single point with band energies (5 atoms, 121 k-points, bands at 8 k-points): 12 s on 4 vCPUs (AMD EPYC).", "Together these used 27 vCPU-minutes."]}}